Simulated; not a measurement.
{"formula": "Y2Rh5B2Sb", "space_group": "P4/mbm", "property": "relaxed structure and formation energy", "method": {"name": "r²SCAN", "program": "dft", "known_error": "On alloys and other crystals with few anions or none in our tests, it missed measured formation enthalpies by 0.05 eV per atom and volumes by 1.5% on average. Its competing phases and elements may have used any of our builds. Put on one zero, their energies agreed within 0.13 meV per atom in nine of ten, but about one magnetic run in fifty ended in another state."}, "notes": ["A learned potential took the relaxation's first steps, and DFT finished it. No distortion of lower symmetry was looked for, except any that an order of spins or orbitals brings, so the crystal may be unstable against one.", "The values with spin–orbit coupling rest on a further run, with no atom moved. All the others leave it out.", "The hull is built from a list of measured and predicted phases of these elements, in the same method. Most of those were relaxed by a learned potential and then loosely by DFT, which in a few left the potential's cell as it was.", "In our tests the cohesive energies of 22 transition metals missed by 0.4 eV per atom on average, and a compound carries its elements' errors in proportion.", "The states at the Fermi level are averaged over about 0.1 eV.", "A label such as Rh1 counts that element's sites, in the structure's order.", "Our list of phases has no other structure of this formula, so none was compared."], "structure": {"cell": {"a": 9.467, "c": 3.311}, "sites": [["Y", "4g", 0.1752, 0.6752, 0], ["Rh", "2c", 0, 0.5, 0.5], ["Rh", "8j", 0.071, 0.2244, 0.5], ["B", "4g", 0.3803, 0.8803, 0], ["Sb", "2a", 0, 0, 0]], "relaxed_in": "r²SCAN", "before_relaxation": {"source": "a calculated one from the Alexandria database", "space_group": "P4/mbm", "cell": {"a": 9.561, "c": 3.319}, "sites": [["Y", "4g", 0.1753, 0.6753, 0], ["Rh", "2c", 0, 0.5, 0.5], ["Rh", "8j", 0.0709, 0.2245, 0.5], ["B", "4g", 0.3808, 0.8808, 0], ["Sb", "2a", 0, 0, 0]]}}, "values": {"formation_energy_eV_per_atom": -0.841, "energy_above_hull_meV_per_atom": 11, "cohesive_energy_eV_per_atom": 5.88, "band_gap_eV": 0.0, "states_at_fermi_level_per_eV_per_atom": 0.28, "unenhanced_sommerfeld_coefficient_mJ_per_K2_per_mol_of_atoms": 0.65, "density_g_per_cm3": 9.35, "volume_Å3_per_atom": 14.84, "magnetic_order": "none", "formation_energy_with_spin_orbit_eV_per_atom": -0.836, "band_gap_with_spin_orbit_eV": 0.0, "states_at_fermi_level_with_spin_orbit_per_eV_per_atom": 0.28, "dimensions_of_bonding": 3, "is_polar": false, "nearest_neighbours_Å": {"Rh–B": 2.27, "Y–B": 2.75, "Rh–Sb": 2.78}, "neighbours": {"Y": "3 B (1 at 2.75 and 2 at 2.84 Å), 10 Rh (2 at 2.87, 4 at 2.96 and 4 at 3.01 Å), 2 Y at 3.31 Å and 2 Sb at 3.49 Å", "Rh1": "4 B at 2.30 Å, 4 Rh at 2.69 Å and 4 Y at 2.87 Å", "Rh2": "2 B at 2.27 Å (94° apart), 2 Rh at 2.69 and 2.74 Å, 2 Sb at 2.78 Å and 4 Y (2 at 2.96 and 2 at 3.01 Å)", "B": "6 Rh (4 at 2.27 and 2 at 2.30 Å) and 3 Y (1 at 2.75 and 2 at 2.84 Å) [BRh₆Y₃ tricapped trigonal prism]", "Sb": "8 Rh at 2.78 Å, 2 Sb at 3.31 Å and 4 Y at 3.49 Å"}, "lowest_mixture_of_other_formulas": [{"formula": "Y2Rh9B6", "space_group": "P6/mmm", "share_of_atoms": 0.386, "formation_energy_eV_per_atom": -0.702, "structure_is_from": "the Materials Project"}, {"formula": "YRh3B", "space_group": "Pm-3m", "share_of_atoms": 0.318, "formation_energy_eV_per_atom": -0.828, "structure_is_from": "the Materials Project"}, {"formula": "YRhSb", "space_group": "Pnma", "share_of_atoms": 0.218, "formation_energy_eV_per_atom": -1.116, "structure_is_by_analogy": true}, {"formula": "Y4Rh7Sb6", "space_group": "Im-3m", "share_of_atoms": 0.077, "formation_energy_eV_per_atom": -0.958, "structure_is_from": "OQMD"}], "energy_above_that_mixture_meV_per_atom": 11}, "notes_on_the_results": {"notes": ["The formation energy is relative to hcp Y (ferromagnetic in r²SCAN, unlike the real metal; the moments lower that metal by about 40 meV per Y atom), fcc Rh, α-rhombohedral B and rhombohedral Sb.", "The relaxed crystal is itself among the listed phases, one from Alexandria.", "No lower state came from starting with parallel spins.", "Its electrons could fill whole bands, but these overlap the next by at least 1.58 eV."]}, "run_times": {"relaxation_and_ground_state": ["The learned potential PET-MAD, first guess at the structure, which DFT may not use (20 atoms): 16 s on 4 vCPUs (AMD EPYC).", "r²SCAN single point, 4 runs (20 atoms): from 13 s (108 k-points, light settings) to 47 s (108 k-points, spin-polarised, light settings) on 4 vCPUs, summing to 1.9 min.", "r²SCAN single point (20 atoms, 288 k-points): 9 s on 16 vCPUs (AMD EPYC).", "r²SCAN relaxation (20 atoms, 126 k-points, 5 steps): 10 s on 16 vCPUs (Intel Xeon).", "r²SCAN single point with band energies (20 atoms, 144 k-points, bands at 108 k-points): 31 s on 16 vCPUs (Intel Xeon).", "r²SCAN single point with density of states (20 atoms, 81 k-points, 648-point k-mesh for the density of states): 12 s on 16 vCPUs (Intel Xeon).", "r²SCAN+SOC single point with density of states (20 atoms, 81 k-points, 648-point k-mesh for the density of states): 45 s on 16 vCPUs (AMD EPYC).", "Together these used 37 vCPU-minutes."]}}